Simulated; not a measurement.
{"formula": "Hf4CuSi4", "space_group": "C2/m", "property": "surface energy and work function", "of": {"face": "(1 1 2)", "termination": "Si, with HfSi at 0.23 Å beneath it as cut"}, "method": {"name": "r²SCAN on a slab", "program": "dft", "known_error": "In our r²SCAN tests, work functions were 0.2 eV too low on average and up to 0.7 (37 faces of 16 crystals), and five elements' mean surface energies within 21% of measurement; compounds' are untested."}, "notes": ["The surface stress is rough: in our test on one face of a metal, it went from 0.8 to 1.9 N/m with the mesh and the thickness.", "The cut breaks 20.3 Hf–Si (2.70 to 2.87 Å), 10.1 Hf–Hf (3.28 to 3.39 Å), 6.8 Hf–Cu (3.03 to 3.08 Å), 3.4 Cu–Si (2.36 Å) and 1.7 Si–Si (2.41 Å) bonds per nm², for the two new faces together.", "The slab is bare and stoichiometric. A learned potential (PET-OMat) chose its cut and starting positions, from which r²SCAN relaxed it. A reconstruction may have been missed, and no other thickness was tried.", "The values leave out spin–orbit coupling."], "values": {"surface_energy_J_per_m2": 1.87, "work_function_eV": 4.24, "tensile_surface_stress_averaged_over_directions_N_per_m": 2.2, "outer_atoms_move_out_from_slab_middle_A": {"Si": 0.07}}, "structure": {"cell": {"a": 9.683, "b": 3.735, "c": 8.621, "beta": 109.67}, "sites": [["Hf", "4i", 0.1083, 0, 0.3799], ["Hf", "4i", 0.2456, 0, 0.8422], ["Cu", "2a", 0, 0, 0], ["Si", "4i", 0.3859, 0, 0.3865], ["Si", "4i", 0.4627, 0, 0.1487]], "relaxed_in": "r²SCAN", "starting_structure": "a measured one from the Crystallography Open Database", "slab": {"atoms": 45, "thickness_A": 12.4, "surface_cell": {"a": 5.19, "b": 11.41, "gamma": 89.9}}}, "ground_state": {"method": "r²SCAN", "program": "dft", "energy_above_hull_meV_per_atom": 0, "magnetic_order": "none"}, "run_times": {"this_property": ["The learned potential PET-OMat, first guess at the structure, which DFT may not use (9 atoms): 9 s on 4 vCPUs (Intel Xeon).", "The learned potential PET-OMat, screening and relaxations of candidate slabs, 4 runs (at most 112 atoms): from 45 s (1 face) to 2.3 min (15 faces) on 16 vCPUs, summing to 4.7 min.", "r²SCAN relaxation in a fixed cell (45 atoms, 28 k-points, cell with vacuum, 5 steps): 56 s on 16 vCPUs (AMD EPYC).", "r²SCAN single point, 3 runs: from 64 s (9 atoms, 1,485 k-points) to 81 s (45 atoms, 55 k-points, cell with vacuum) on 16 vCPUs, summing to 3.5 min.", "r²SCAN relaxation in a fixed cell, 3 runs (cell with vacuum): from 30 s (18 atoms, 100 k-points, 5 steps) to 96 s (54 atoms, 20 k-points, 6 steps) on 16 vCPUs (AMD EPYC), summing to 3.2 min.", "r²SCAN single point, 5 runs: from 36 s (18 atoms, 225 k-points, cell with vacuum) to 2.8 min (54 atoms, 42 k-points, cell with vacuum) on 16 vCPUs, summing to 7.2 min.", "Together these used 5.2 vCPU-hours.", "These runs were for 4 cuts of its faces together."]}}